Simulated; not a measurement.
{"formula": "CuN3", "space_group": "I4_1/amd", "property": "phonon spectrum", "method": {"name": "harmonic phonons by finite displacements in r²SCAN+rVV10", "program": "Our DFT code for the forces and phonopy 4.13 for the interpolation, with our own scripts for the force constants and sums", "known_error": "In our tests of r²SCAN, 11 of 136 crystals with a measured structure had an imaginary mode, and in 7 crystals whose lowest mode was at 20i to 73i cm⁻¹, VASP's lay within 9 cm⁻¹ of it."}, "notes": ["The force constants are from frozen waves at 4 distinct wavevectors, on a superlattice that is at least 11 Å across.", "The LO–TO splitting is from Born charges and ε∞ found by perturbation theory in our DFT code with r²SCAN.", "The optical frequencies at Γ are without the shift of the longitudinal modes.", "The zone's boundary is listed only where a wave doubles the cell.", "The dispersion's lines are in the reciprocal axes of the conventional cell, and run from Γ up to the wave that doubles the primitive cell. A point with * is interpolated, which is least sure for the lowest branches, and can make a real mode imaginary. At ζ = 0 the longitudinal modes have their shift for that direction.", "A negative frequency is an imaginary one.", "Wavevectors q are in the reciprocal axes of the conventional cell. After ≡ comes the shortest equivalent one.", "The remaining notes are on the crystal's structure and ground state.", "r²SCAN makes azides too stable beside N₂. So an azide can seem stable though the real one would release energy by giving off N₂."], "caution": "Some of these results are doubtful; see the notes after them.", "structure": {"origin_choice": 2, "cell": {"a": 7.915, "c": 5.811}, "sites": [["Cu", "8c", 0, 0, 0], ["N", "8d", 0, 0, 0.5], ["N", "16h", 0, 0.0653, 0.6824]], "relaxed_in": "r²SCAN+rVV10", "starting_structure": "a calculated one from the Materials Project"}, "values": {"has_imaginary_modes": true, "most_imaginary_frequency_cm-1": -138, "most_imaginary_at": "Γ", "highest_frequency_cm-1": 2203, "optical_frequencies_at_gamma_cm-1": [-138, -95, -95, -70, -70, -64, 35, 40, 41, 41, 59, 77, 77, 86, 86, 113, 152, 166, 176, 176, 232, 248, 289, 289, 367, 374, 389, 389, 414, 491, 497, 497, 501, 570, 570, 570, 584, 1312, 1329, 1329, 1351, 2073, 2080, 2080, 2139], "highest_longitudinal_frequency_at_gamma_cm-1": 2203, "frequencies_at_zone_boundary_cm-1": {"q = (1/2, 1/2, 0)": [-105, -105, -60, -60, 38, 38, 41, 41, 50, 50, 52, 52, 62, 62, 98, 98, 101, 101, 144, 144, 148, 148, 189, 189, 274, 274, 329, 329, 380, 380, 403, 403, 494, 494, 499, 499, 570, 570, 577, 577, 1321, 1321, 1340, 1340, 2094, 2094, 2117, 2117], "q = (0, 0, 1) ≡ (1, 0, 0)": [-86, -86, -74, -74, -11, -11, 50, 50, 55, 55, 64, 64, 83, 83, 84, 84, 88, 88, 144, 144, 177, 177, 212, 212, 270, 270, 312, 312, 391, 391, 393, 393, 494, 494, 498, 498, 569, 569, 576, 576, 1329, 1329, 1332, 1332, 2081, 2081, 2139, 2139], "q = (1/2, 0, 1/2)": [-83, -79, -65, -62, -43, -36, -28, -9, 33, 50, 50, 63, 84, 89, 98, 116, 124, 138, 144, 166, 171, 186, 191, 198, 322, 322, 328, 330, 346, 352, 360, 389, 489, 495, 495, 498, 565, 568, 571, 580, 1316, 1316, 1317, 1321, 2055, 2089, 2107, 2188]}, "dispersion_cm-1": {"(ζ, 0, 0)": {"ζ = 0": [-138, -95, -70, -70, -64, 0, 0, 0, 35, 40, 40, 41, 59, 63, 77, 86, 86, 101, 113, 152, 166, 176, 177, 232, 248, 289, 289, 367, 374, 389, 389, 414, 491, 497, 497, 501, 570, 570, 570, 584, 1312, 1329, 1329, 1351, 2073, 2080, 2109, 2139], "ζ = 1/2*": [-114, -88, -72, -54, -47, 35, 36, 41, 43, 45, 56, 68, 69, 75, 83, 88, 102, 105, 113, 136, 158, 172, 181, 226, 255, 280, 306, 348, 375, 390, 391, 408, 492, 495, 498, 500, 569, 570, 573, 580, 1318, 1329, 1330, 1344, 2080, 2083, 2125, 2134], "ζ = 1": [-86, -86, -74, -74, -11, -11, 50, 50, 55, 55, 64, 64, 83, 83, 84, 84, 88, 88, 144, 144, 177, 177, 212, 212, 270, 270, 312, 312, 391, 391, 393, 393, 494, 494, 498, 498, 569, 569, 576, 576, 1329, 1329, 1332, 1332, 2081, 2081, 2139, 2139]}, "(ζ, ζ, 0)": {"ζ = 0": [-138, -95, -70, -70, -64, 0, 0, 0, 35, 40, 40, 41, 59, 63, 77, 86, 86, 101, 113, 152, 166, 176, 177, 232, 248, 289, 289, 367, 374, 389, 389, 414, 491, 497, 497, 501, 570, 570, 570, 584, 1312, 1329, 1329, 1351, 2073, 2080, 2109, 2139], "ζ = 1/4*": [-127, -95, -74, -49, -24, -9, 26, 30, 36, 42, 43, 58, 66, 70, 72, 91, 92, 109, 116, 142, 161, 170, 172, 227, 248, 288, 301, 360, 371, 387, 393, 411, 492, 496, 497, 500, 570, 570, 572, 582, 1315, 1326, 1332, 1348, 2080, 2092, 2105, 2134], "ζ = 1/2": [-105, -105, -60, -60, 38, 38, 41, 41, 50, 50, 52, 52, 62, 62, 98, 98, 101, 101, 144, 144, 148, 148, 189, 189, 274, 274, 329, 329, 380, 380, 403, 403, 494, 494, 499, 499, 570, 570, 577, 577, 1321, 1321, 1340, 1340, 2094, 2094, 2117, 2117]}, "(0, 0, ζ)": {"ζ = 0": [-138, -95, -95, -70, -70, -43, 0, 0, 0, 35, 40, 41, 41, 59, 77, 77, 86, 86, 113, 157, 166, 176, 176, 232, 248, 289, 289, 369, 374, 389, 389, 414, 491, 497, 497, 501, 570, 570, 573, 584, 1312, 1329, 1329, 1351, 2073, 2080, 2080, 2203], "ζ = 1/2*": [-96, -69, -69, -38, -35, -35, -12, 17, 17, 46, 53, 53, 62, 84, 89, 115, 115, 146, 158, 179, 180, 183, 183, 189, 323, 326, 328, 328, 346, 346, 357, 395, 489, 495, 495, 498, 567, 568, 568, 581, 1316, 1316, 1317, 1321, 2064, 2089, 2089, 2196], "ζ = 1": [-86, -86, -74, -74, -11, -11, 50, 50, 55, 55, 64, 64, 83, 83, 84, 84, 88, 88, 144, 144, 177, 177, 212, 212, 270, 270, 312, 312, 391, 391, 393, 393, 494, 494, 498, 498, 569, 569, 576, 576, 1329, 1329, 1332, 1332, 2081, 2081, 2139, 2139]}}, "density_of_states": {"bin_width_cm-1": 200, "percent_of_modes": [36, 18, 17, 0, 0, 0, 8, 0, 0, 0, 8, 0], "percent_imaginary": 12.5}, "mean_frequency_cm-1": null, "zero_point_energy_meV_per_atom": null, "vibrational_entropy_J_per_K_mol_atoms": null, "isochoric_heat_capacity_J_per_K_mol_atoms": null}, "ground_state": {"method": "r²SCAN+rVV10", "program": "our DFT code", "energy_above_hull_meV_per_atom": 598, "magnetic_order": "none"}, "notes_on_the_results": {"notes": ["There are imaginary modes at 4 of the 4 wavevectors that were calculated. The lowest calculated mode is 138i cm⁻¹ at Γ. It has 78% of its kinetic energy on N and 22% on Cu, and moves the atoms mostly perpendicular to c. N moves furthest. So the crystal would distort at 0 K, unless zero-point motion prevents it. Heat can make such a structure stable, which harmonic phonons can't show.", "The sums over the modes don't count as values, since they need every mode to be real. With every imaginary mode, which is 12.5% of all, taken as a real one of the same size, the sums over the zone give a mean frequency of 479 cm⁻¹, a zero-point energy of 89.0 meV per atom, and at 298 K an entropy of 29.0 and a heat capacity of 18.1 J/(K·mol of atoms). The lowest gap in the spectrum runs from 414 to 489 cm⁻¹.", "The remaining notes are on the crystal's structure and ground state.", "The crystal's relaxation began in space group I4_1/a with 16 atoms in the primitive cell, and ended within 0.03 Å of the higher symmetry of space group I4_1/amd.", "The crystal's strongest bonds, judged by their lengths, formed chains before its relaxation, and now form a three-dimensional network.", "At its size, the gap in r²SCAN+rVV10 is typically 20 to 40% too narrow, by our tests, and can be under half the real one."]}, "run_times": {"this_property": ["Our DFT code, r²SCAN+rVV10 single point, 37 runs: from 8 s (16 atoms, 128 k-points) to 23 s (32 atoms, 64 k-points) on 16 vCPUs (AMD EPYC), summing to 9.0 min.", "Our DFT code, r²SCAN DFPT permittivity and Born charges with their ground state (16 atoms, 160 k-points, further k-points of its own for the field's response): 93 s on 16 vCPUs (Intel Xeon).", "phonopy, phonon spectrum and thermal properties from given force constants (16 atoms): 4 s on 4 vCPUs (AMD EPYC).", "phonopy, phonon density of states from given force constants (16 atoms): 4 s on 4 vCPUs (AMD EPYC).", "phonopy, phonon dispersion from given force constants (16 atoms): 2 s on 4 vCPUs (AMD EPYC).", "Together these used 2.8 vCPU-hours."]}}